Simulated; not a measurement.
{"step": "Ir(CH2CHCH2)2* + O* → Ir(CH2CHCH2)(CH2CHCH)* + OH*", "face": "Ir(211)", "about": "Part of a network of reactions for the thermal atomic layer deposition of Ir on itself. The slab was cut from the crystal at rev-vdW-DF2's lattice (a = 3.859 Å), and is 8.5 Å thick, with its lowest 50% of atoms held. It has (111) terraces three atoms wide, between (100) steps. In rev-vdW-DF2's tests of this slab with Cl, CO and an adatom, a finer k-mesh than the energies' moved an energy of adsorption by up to 0.008 eV (0.4%), a wider cell (where the site was the same) by 0.009 eV (0.5%), and more held layers by 0.02 eV (1.2%), where the percentages are of those energies' mean size.", "method": "Plane-wave PAW DFT in our DFT code. rev-vdW-DF2 made the structures and vibrations, from starts that learned potentials proposed, and r²SCAN+rVV10, optB88-vdW and RPBE are single points on those structures. optB88-vdW is close kin to rev-vdW-DF2, so their agreement shows little, and RPBE has no dispersion, so it binds large fragments too weakly. A star marks what is adsorbed. Each fragment is alone in its cell on a clean face, where a film that grows is crowded and rough. Energies are electronic, with no zero-point energy unless they say so. The slab is Ir72, with its lowest 36 atoms held, in a cell of 1.09 nm² by 25 Å, with a dipole correction. Its k-mesh is 2×2 shifted for structures and 3×3 shifted for energies, which are extrapolated from a Gaussian smearing of 0.2 eV. Each energy had a search for lower electronic states. rev-vdW-DF2's also tested for a magnet, and the other methods have spin only where it found one. Wavenumbers are with the slab held still, so by the reduced mass the stretch of a bond to one of its atoms is too low, by up to about half where that atom is much the lighter. Reactants and products are each at their lowest found, and apart, from runs that aren't among those timed here. Atoms count as bonded within 1.22 times the sum of their covalent radii plus 0.1 Å, and hollows of different stacking aren't told apart.", "search": "The learned potential PET-MAD began 18 scans and 40 guesses with the bonds half made, and refined the lowest, which it also tried at 24 other places. Another learned potential climbed from 32 copies of the lowest tops. DFT tried 2 of the lowest paths, and a lower one may exist. Moves between sites and conformers are taken to be faster than the step. One calculator jumped between all these structures, which is the likely cause of any warning on its trajectory's energy.", "known_errors": ["Against 15 barriers of small molecules on Ru, Rh, Ir and NiAl, derived from measurements (three are those of functionals that match molecular beams, one of them RPBE), the mean absolute error was 0.41 eV (46% of the mean size) in rev-vdW-DF2, 0.50 (55%) in r²SCAN+rVV10, 0.35 (39%) in optB88-vdW and 0.16 (18%) in RPBE. On average rev-vdW-DF2 put the 7 from the gas 0.56 eV (77%) too low, the 5 splittings on the surface 0.29 eV (31%) too low and the 3 recombinations 0.28 eV (22%) too high. In rev-vdW-DF2, 29 differences between them of over 0.2 eV (0.87 on average) were 58% off, and 86% had the right sign. So rev-vdW-DF2 missed our pass mark (0.2 eV and 25%, with differences under 50% off and 85% right in sign). RPBE met it. Trends between faces are barely tested. No measured case had a halogen, a precursor or a large ligand, or was on Mo or a silicide.", "In all 26 whole reactions that were checked against tabulated enthalpies (of metal halides, carbonyls and RuO₄), all four methods put the way from the gaseous precursor to the film too far uphill, by a mean 1.6 to 1.9 eV a molecule (47% to 57% of the mean size). Their spread doesn't show this error, and how it's shared among the steps is unknown.", "A random 162 steps were searched again on PET-MAD alone, about three times as hard and from another seed. In rev-vdW-DF2 its top was over 0.1 eV lower (about 14% of a typical barrier) in 24, and that much higher in 11. Only 10 of the lower ones were converged saddles that lead to the products, and those were at most 0.5 eV lower.", "As a test of the program alone, VASP made r²SCAN+rVV10 single points on the same structures for 1099 steps of smaller fragments without spin. Its barriers differed from our DFT code's by a mean 0.004 eV (0.6% of their mean size), and by at most 0.03."], "outcome": "The top is a saddle that was converged on DFT's forces, with a negative curvature along its mode. DFT relaxations from its two sides gave the structures before and after it. Those could stop at 0.05 eV/Å, so either may be a shelf and no true minimum.", "top_above_the_reactants_eV": {"rev-vdW-DF2": 1.46, "r²SCAN+rVV10": 1.56, "optB88-vdW": 1.52, "RPBE": 1.59, "range": "0.13 eV, 8% of their mean size (0.10 eV without RPBE)"}, "reaction_energy_eV": {"rev-vdW-DF2": -0.11, "r²SCAN+rVV10": -0.21, "optB88-vdW": -0.03, "RPBE": -0.03, "range": "0.18 eV, of values near zero (0.18 eV without RPBE)", "signs": "too near zero to tell"}, "rates": {"about": "By transition-state theory, at kT/h over the highest in free energy of the top and the two sides, with no tunnelling, diffusion or count of equivalent paths. Where two fragments meet, a constant is per site, and is to be multiplied by both coverages. The adsorbate's atoms vibrate harmonically on a rigid slab, with imaginary modes and those under 50 cm⁻¹ raised to that, which understates the entropy of what is loosely bound.", "°C": [200, 300, 400], "forward": {"rev-vdW-DF2_zero_point_change_to_the_top_eV": -0.11, "rev-vdW-DF2_prefactor_over_the_top_at_300_°C_per_s": "2.3e+12", "log10_rate_constant_per_s": {"rev-vdW-DF2": [-2.1, 0.4, 2.2], "r²SCAN+rVV10": [-3.1, -0.4, 1.5], "optB88-vdW": [-2.7, -0.1, 1.8], "RPBE": [-3.5, -0.7, 1.3], "range": [1.4, 1.1, 0.9], "range_without_RPBE": [1.0, 0.8, 0.7]}}, "backward": {"rev-vdW-DF2_zero_point_change_to_the_top_eV": -0.13, "rev-vdW-DF2_prefactor_over_the_top_at_300_°C_per_s": "2.5e+12", "log10_rate_constant_per_s": {"rev-vdW-DF2": [-3.0, -0.3, 1.6], "r²SCAN+rVV10": [-5.1, -2.0, 0.1], "optB88-vdW": [-2.8, -0.1, 1.8], "RPBE": [-3.5, -0.8, 1.2], "range": [2.3, 1.9, 1.7], "range_without_RPBE": [2.3, 1.9, 1.7]}}}, "in_rev-vdW-DF2": {"apart": {"Ir(CH2CHCH2)2*": "Ir to 5 Ir; C to 1 Ir (×3)", "O*": "O to 2 Ir", "Ir(CH2CHCH2)(CH2CHCH)*": "Ir to 5 Ir; C to 1 Ir (×4)", "OH*": "O to 2 Ir"}, "along_the_path": {"before": {"eV_against_the_top_on_the_structures_mesh": -0.71, "parting_C10–H12_Å": 1.11, "forming_H12–O18_Å": 2.63, "bonded": "Ir to 5 Ir; C to 1 Ir (×3); O to 2 Ir"}, "top": {"eV_against_the_top_on_the_structures_mesh": 0.0, "parting_C10–H12_Å": 1.29, "forming_H12–O18_Å": 1.3, "bonded": "Ir to 5 Ir; C to 1 Ir (×3); O to 2 Ir"}, "after": {"eV_against_the_top_on_the_structures_mesh": -0.77, "parting_C10–H12_Å": 2.36, "forming_H12–O18_Å": 0.98, "bonded": "Ir to 5 Ir; C to 1 Ir (×3); O to 2 Ir"}}, "at_the_top": {"bonds_to_the_slab_Å": {"Ir1–Ir(s)": [2.65, 2.65, 2.67, 2.75, 2.81], "C5–Ir(s)": [2.16], "C7–Ir(s)": [2.11], "C10–Ir(s)": [2.19], "O18–Ir(s)": [2.0, 2.03]}, "own_bonds_Å": {"Ir1–C2": 2.16, "C2–C5": 1.48, "C5–C7": 1.49, "Ir1–C10": 2.3, "C10–H12": 1.29, "Ir1–C13": 2.14, "C10–C13": 1.45, "Ir1–C15": 2.22, "C13–C15": 1.41}, "bader_charge_e": -0.7, "bader_charges_e": {"Ir1": 0.28, "C2": -0.1, "C5": -0.09, "C7": -0.13, "C10": -0.34, "C13": -0.07, "C15": -0.1, "O18": -0.84}, "work_function_eV": {"clean": 5.53, "with_it": 4.62}, "d_band_centre_of_the_bonded_atoms_when_clean_eV": -2.03, "largest_move_of_a_slab_atom_Å": 0.21, "wavenumbers_cm-1": "1283i 82 92 104 114 125 151 181 213 238 313 327 360 375 417 478 486 490 557 579 597 626 698 749 767 851 905 910 939 961 980 1021 1021 1059 1110 1133 1174 1195 1206 1298 1309 1363 1375 1394 1442 2923 2925 2930 2946 2958 2994 3003 3024 3086", "structure_Å": "Ir1 0.00 0.00 0.95; C2 -1.39 0.02 2.60; H3 -1.23 1.01 3.05; H4 -1.07 -0.78 3.28; C5 -2.78 -0.15 2.12; H6 -3.29 -1.06 2.48; C7 -3.68 1.03 1.99; H8 -4.58 0.99 2.62; H9 -3.16 1.99 2.11; C10 1.21 1.83 1.66; H11 0.43 2.54 2.00; H12 2.21 2.64 1.78; C13 1.30 0.67 2.52; H14 0.87 0.76 3.52; C15 1.80 -0.59 2.11; H16 2.60 -0.68 1.36; H17 1.73 -1.43 2.80; O18 3.01 3.63 1.52; Ir(s) -0.90 1.04 -1.34; Ir(s) 1.25 -0.71 -1.40; Ir(s) 1.54 1.84 -0.51; Ir(s) -0.20 -2.48 0.03; Ir(s) -2.38 -0.77 0.09; Ir(s) -4.47 0.93 0.04; Ir(s) 1.91 4.51 0.06; Ir(s) 4.05 2.73 0.06"}}, "run_times": ["a search for a fragment's poses with the learned potential PET-MAD (89 atoms): 967 s on 16 vCPUs (AMD EPYC).", "a search for a step's saddles with the learned potential PET-MAD (90 atoms): 717 s on 16 vCPUs (AMD EPYC).", "rev-vdW-DF2 search for a saddle and its ends in our DFT code, with the learned potential PET-MAD choosing the steps (90 atoms): 615 s on 16 vCPUs (AMD EPYC).", "rev-vdW-DF2 relaxation of a slab in our DFT code (72 atoms): 37 s on 16 vCPUs (AMD EPYC).", "rev-vdW-DF2 single point on a slab in our DFT code, with a search for lower electronic states, 3 runs (72 to 90 atoms): 23 to 528 s each on 16 vCPUs (AMD EPYC, Intel Xeon).", "r²SCAN+rVV10 single point on a slab in our DFT code, with a search for lower electronic states, 2 runs (72 to 90 atoms): 120 to 410 s each on 16 vCPUs (AMD EPYC, Intel Xeon).", "optB88-vdW single point on a slab in our DFT code, with a search for lower electronic states, 2 runs (72 to 90 atoms): 48 to 123 s each on 16 vCPUs (AMD EPYC, Intel Xeon).", "RPBE single point on a slab in our DFT code, with a search for lower electronic states, 2 runs (72 to 90 atoms): 37 to 73 s each on 16 vCPUs (AMD EPYC, Intel Xeon).", "searches for saddles and their ends with a learned potential, and not DFT (90 atoms): 23 s on one shared H100.", "rev-vdW-DF2 force constants of an adsorbate by finite differences in our DFT code, 3 runs (90 atoms): 1,028 to 1,618 s each on 16 vCPUs (AMD EPYC, Intel Xeon)."]}